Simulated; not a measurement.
{"formula": "Hg3AsS4Cl", "space_group": "P6_3mc", "property": "the band gap in LAK, TASK, mTASK or HLE17, semilocal stand-ins for a hybrid", "method": {"name": "a meta-GGA made for gaps, starting from the crystal as relaxed in r²SCAN", "program": "VASP 6.6.1", "settings": {"functional": "TASK"}, "run_in": "TASK", "in_general": "Each meta-GGA is self-consistent on the ground state's structure and magnetic order, without spin–orbit coupling. Against measured gaps, our mean signed errors for s–p semiconductors and for insulators over 4.5 eV were: TASK +0.1 and −0.5 eV, mTASK +0.4 and +0.5, LAK −0.2 and −2.4, HLE17 −0.3 and −1.7, and r²SCAN −0.6 and −2.5. All were low for oxides with empty d shells, and TASK averaged −0.7 in oxides and fluorides. VASP gives the levels, and our own scripts find the band edges. Any check in GPAW calls Libxc through a wrapper of our own for LAK and HLE17, and makes some of its PAW files afresh."}, "structure": {"cell": {"a": 7.511, "c": 9.263}, "sites": [["Hg", "6c", 0.4967, 0.5033, 0], ["As", "2a", 0, 0, 0.0166], ["S", "2b", "1/3", "2/3", 0.1349], ["S", "6c", 0.1487, 0.8513, 0.3853], ["Cl", "2b", "1/3", "2/3", 0.7115]], "relaxed_in": "r²SCAN", "starting_structure": "a measured one from the Crystallography Open Database"}, "values": {"band_gap_in_TASK_in_eV": 2.3, "excess_of_the_least_direct_gap_over_the_band_gap_in_TASK_in_eV": 0.34}, "notes_on_the_results": {"notes": ["Band gap in TASK, by VASP, on the structure that r²SCAN gave: 2.30 eV, indirect, from K to Γ. The least direct gap is 2.64 eV, at a point near k = (0.03, 0.03, 0). Here k is in the reciprocal axes of the conventional cell.", "Band gap in r²SCAN itself, by our DFT code in the ground state: 1.75 eV, indirect, from K to a point near k = (0, 0, 0.2)."]}, "run_times": {"this_calculation": ["VASP, TASK ground state and band-edge search (18 atoms, 3×3×3 k-mesh): 8.6 min on 16 vCPUs (AMD EPYC)."]}}